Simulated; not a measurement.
{"formula": "Ca2Pd2Au", "space_group": "Immm", "property": "electric field gradients and quadrupole couplings", "method": {"name": "r²SCAN", "program": "our DFT code", "known_error": "These runs use's own PAW data, which differ from the ground state's."}, "notes": ["The gradients are for atoms at rest. Vzz is the tensor's principal value of largest size. A coupling is the size of eQVzz/h, for the isotope's tabulated quadrupole moment Q (Stone, IAEA, INDC(NDS)-0833, 2021).", "Spin–orbit coupling is left out, which can move the gradients at and beside Au. In our tests it moved some heavy elements' by next to nothing, and Bi's in Bi₂Se₃ by over half."], "caution": "Some of these results are doubtful; see the notes after them.", "structure": {"cell": {"a": 4.546, "b": 5.673, "c": 8.355}, "sites": [["Ca", "4i", 0, 0, 0.2984], ["Pd", "4g", 0, 0.2659, 0], ["Au", "2b", 0, 0.5, 0.5]], "relaxed_in": "r²SCAN", "starting_structure": "a guess, made by putting other elements into another crystal's structure, and relaxing or resizing it with learned potentials"}, "values": {"sites": {"Ca": {"Vzz_1e21_V_per_m2": -1.82, "asymmetry": 0.77, "isotope": "43Ca", "quadrupole_coupling_size_MHz": 1.79, "highest_NQR_line_MHz": 0.36}, "Pd": {"Vzz_1e21_V_per_m2": 13.5, "asymmetry": 0.42, "isotope": "105Pd", "quadrupole_coupling_size_MHz": 216, "highest_NQR_line_MHz": 62.8}, "Au": {"Vzz_1e21_V_per_m2": 26.9, "asymmetry": 0.79, "Vzz_axis": "along c", "isotope": "197Au", "quadrupole_coupling_size_MHz": 356, "highest_NQR_line_MHz": 196}}}, "ground_state": {"method": "r²SCAN", "program": "our DFT code", "energy_above_hull_meV_per_atom": 7, "magnetic_order": "none"}, "notes_on_the_results": {"notes": ["By Löwdin's projections in our DFT code, Au's d orbitals hold 9.71 electrons, and dxy + dx²−y² − (dxz + dyz)/2 − dz² is −0.03, with z along the axis of Vzz. These counts move charge from anions to cations, so they compare only between sites with like neighbours, and to about 0.03 electron. A positive imbalance makes Vzz more positive, but uneven p orbitals, which aren't counted, often outweigh it.", "The gradient at Pd is what is left of large parts that cancel. In our repeats of gradients over 0.3 × 10²¹ V/m² that passed our other checks, our DFT code's and VASP's sizes differed by over a quarter at 3 of 36 sites of Pd.", "The gradient at Au is less sure than the known error says. Those of linear gold(I) were 11 to 38% too small, and those of square-planar gold(III) up to 1.9 mm/s off, most of all where the measured one is near zero.", "At Ca and Pd, a coarser mesh of k-points may change the gradient by up to a quarter, or by 0.04 × 10²¹ V/m² where it is small."]}, "run_times": {"this_property": ["Our DFT code, r²SCAN single point with electric field gradients (5 atoms, 3,888 k-points): 6.8 min on 4 vCPUs (Intel Xeon).", "Our DFT code, r²SCAN single point with electric field gradients on a coarser k-mesh as a check (5 atoms, 1,728 k-points): 51 s on 4 vCPUs (Intel Xeon).", "Our DFT code, r²SCAN single point (5 atoms, 864 k-points): 18 s on 4 vCPUs (AMD EPYC).", "Together these used 32 vCPU-minutes."]}}